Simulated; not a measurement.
{"formula": "Na3NdTb2S6", "space_group": "C2/m", "property": "relaxed structure and formation energy", "method": {"name": "r²SCAN", "program": "our DFT code", "known_error": "On compounds of trivalent lanthanides with 4f in the core in our tests, it missed measured volumes by 1.5% and five formation enthalpies by 0.1 eV per atom on average. Its competing phases and elements may have used any of our builds. Put on one zero, their energies agreed within 0.13 meV per atom in nine of ten, but about one magnetic run in fifty ended in another state."}, "notes": ["A learned potential took the relaxation's first steps, and DFT finished it. No distortion of lower symmetry was looked for, except any that an order of spins or orbitals brings, so the crystal may be unstable against one.", "The hull is built from a list of measured and predicted phases of these elements, in the same method. Most of those were relaxed by a learned potential and then loosely by DFT, which in a few left the potential's cell as it was.", "A label such as Na1 counts that element's sites, in the structure's order.", "The formation energy is relative to bcc Na, double hcp Nd, hcp Tb (taken without spin, though weak 5d moments would lower that metal by about 20 meV per atom in r²SCAN with 4f frozen) and orthorhombic S₈.", "Our list of phases has no other structure of this formula, so none was compared.", "Nd and Tb are calculated as trivalent, with their 4f electrons held in the core, so those moments and levels are left out. Their PAW files are pslibrary's, regenerated with an added f projector that was set by agreement with VASP.", "Holding 4f in the core leaves false steps in formation energy from one lanthanide to the next. The energy above the hull mostly cancels these steps. A frozen 4f shell overstates the lanthanides' contraction. In our r²SCAN tests against measured cells, insulators' volumes were typically 2% too large with Pr or Nd and 1 to 2% too small with Dy to Tm, against 0.5% too large with Y, La or Lu.", "The gap in r²SCAN is usually too narrow, but the 4f levels that are left out, above all Pr's and Tb's, can really lie inside a wide gap, and make the real one narrower still."], "values": {"formation_energy_eV_per_atom": -2.119, "energy_above_hull_meV_per_atom": 3, "band_gap_eV": 2.6, "gap_is_direct": false, "least_direct_gap_eV": 2.91, "density_g_per_cm3": 4.28, "volume_Å3_per_atom": 23.38, "magnetic_order_without_4f_moments": "none", "dimensions_of_bonding": 3, "is_polar": false, "nearest_neighbours_Å": {"Tb–S": 2.77, "Nd–S": 2.83, "Na–S": 2.89}, "neighbours": {"Na1": "6 S (2 at 2.89 and 4 at 2.96 Å) [NaS₆ octahedron, angles 86 to 94°]", "Na2": "6 S (2 at 2.89, 2 at 2.95 and 2 at 2.96 Å) [NaS₆ octahedron, angles 86 to 94°]", "Nd": "6 S (4 at 2.83 and 2 at 2.84 Å) [NdS₆ octahedron, angles 86 to 94°]", "Tb": "6 S at 2.77 Å [TbS₆ octahedron, angles 86 to 92°]", "S1": "2 Tb at 2.77 Å, 1 Nd at 2.84 Å and 3 Na (1 at 2.89 and 2 at 2.95 Å)", "S2": "2 Tb at 2.77 Å, 1 Nd at 2.83 Å and 3 Na (1 at 2.89 and 2 at 2.96 Å)"}, "lowest_mixture_of_other_formulas": [{"formula": "NaTbS2", "space_group": "R-3m", "share_of_atoms": 0.667, "formation_energy_eV_per_atom": -2.143, "structure_is_from": "the Materials Project"}, {"formula": "NaNdS2", "space_group": "R-3m", "share_of_atoms": 0.333, "formation_energy_eV_per_atom": -2.081, "structure_is_from": "the Materials Project"}], "energy_above_that_mixture_meV_per_atom": 3}, "structure": {"cell": {"a": 6.99, "b": 12.107, "c": 7.029, "beta": 109.37}, "sites": [["Na", "2a", 0, 0, 0], ["Na", "4g", 0, 0.3335, 0], ["Nd", "2d", 0, 0.5, 0.5], ["Tb", "4h", 0, 0.1668, 0.5], ["S", "4i", 0.2363, 0, 0.7318], ["S", "8j", 0.2475, 0.3295, 0.7309]], "relaxed_in": "r²SCAN", "before_relaxation": {"source": "a calculated one from the Alexandria database", "space_group": "C2/m", "cell": {"a": 7.012, "b": 12.145, "c": 7.086, "beta": 109.26}, "sites": [["Na", "2a", 0, 0, 0], ["Na", "4g", 0, 0.3335, 0], ["Nd", "2d", 0, 0.5, 0.5], ["Tb", "4h", 0, 0.1668, 0.5], ["S", "4i", 0.236, 0, 0.7299], ["S", "8j", 0.2467, 0.3297, 0.729]]}}, "notes_on_the_results": {"notes": ["Through its 6 S, each Na shares edges with 6 Na, 2 Nd and 4 Tb, and corners with 2 Nd and 4 Tb. Through its 6 S, Nd shares edges with 6 Na and 6 Tb, and corners with 6 Na. Through its 6 S, Tb shares edges with 6 Na, 3 Nd and 3 Tb, and corners with 6 Na.", "No moments survive from a start with parallel spins.", "The band gap is indirect, from Γ to the zone-boundary point k = (0, 1, 0). The least direct gap lies at the zone-boundary point k = (0.5, 0.5, −0.5). Here k is in the reciprocal axes of the conventional cell."]}, "run_times": {"relaxation_and_ground_state": ["The learned potential PET-OMat, first guess at the structure, which DFT may not use (12 atoms): 10 s on 4 vCPUs (AMD EPYC).", "Our DFT code, r²SCAN single point, 2 runs (12 atoms): 15 s (135 k-points) and 32 s (36 k-points, spin-polarised) on 4 vCPUs (Intel Xeon).", "Our DFT code, r²SCAN relaxation (12 atoms, 36 k-points, 6 steps): 22 s on 4 vCPUs (Intel Xeon).", "Our DFT code, r²SCAN single point with band energies (12 atoms, 36 k-points, bands at 65 k-points): 10 s on 16 vCPUs (Intel Xeon).", "Our DFT code, r²SCAN single point with band energies, 2 runs (12 atoms, 36 k-points): 13 s (bands at 18 k-points) and 14 s (bands at 15 k-points) on 4 vCPUs (Intel Xeon).", "Together these used 9.7 vCPU-minutes."]}}